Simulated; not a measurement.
{"formula": "Cr2CoIr", "space_group": "P4/mmm", "property": "relaxed structure and formation energy", "method": {"name": "r²SCAN", "program": "dft", "known_error": "On magnetic metals in our tests, it missed measured formation enthalpies by 0.08 eV per atom and volumes by 2% on average. Its competing phases and elements may have used any of our builds. Put on one zero, their energies agreed within 0.13 meV per atom in nine of ten, but about one magnetic run in fifty ended in another state."}, "notes": ["A learned potential took the relaxation's first steps, and DFT finished it. No distortion of lower symmetry was looked for, except any that an order of spins or orbitals brings, so the crystal may be unstable against one.", "The values with spin–orbit coupling rest on a further run, with no atom moved and the spins started along c. All the others leave it out.", "The hull is built from a list of measured and predicted phases of these elements, in the same method. Most of those were relaxed by a learned potential and then loosely by DFT, which in a few left the potential's cell as it was.", "In our tests the cohesive energies of 22 transition metals missed by 0.4 eV per atom on average, and a compound carries its elements' errors in proportion.", "The states at the Fermi level are averaged over about 0.1 eV.", "The formation energy is relative to antiferromagnetic bcc Cr, ferromagnetic fcc Co (lower in r²SCAN than its usual form) and fcc Ir.", "Our list of phases has no other structure of this formula, so none was compared.", "r²SCAN puts the magnetic metals Cr, Fe and Co too low in energy beside many of their compounds, so one that has been made can seem unstable, most of all where that element is among its competing phases. In our tests, the formation energies of CoSb, Co₂P, Zr₂Co, HfCo₂, FeGe, FeSi and Cr₃Si lay about 0.1 to 0.2 eV per atom above measured ones, but those of Pt's alloys with Cr or Fe (CrPt₃, FePt, FePt₃ and Fe₃Pt) lay about as far below.", "r²SCAN can give a metal moments that are too large, or that the real one lacks, and can choose the wrong order.", "r²SCAN's large moments on Cr made several metals' volumes over 5% too large in our tests."], "caution": "Some of these results are doubtful; see the notes after them.", "structure": {"cell": {"a": 3.656, "c": 3.801}, "sites": [["Cr", "2e", 0, 0.5, 0.5], ["Co", "1a", 0, 0, 0], ["Ir", "1c", 0.5, 0.5, 0]], "relaxed_in": "r²SCAN", "before_relaxation": {"source": "a calculated one from the Alexandria database", "space_group": "P4/mmm", "cell": {"a": 3.63, "c": 3.665}, "sites": [["Cr", "2e", 0, 0.5, 0.5], ["Co", "1a", 0, 0, 0], ["Ir", "1c", 0.5, 0.5, 0]]}}, "values": {"formation_energy_eV_per_atom": -0.02, "energy_above_hull_meV_per_atom": 105, "cohesive_energy_eV_per_atom": 4.73, "band_gap_eV": 0.0, "states_at_fermi_level_per_eV_per_atom": 0.98, "unenhanced_sommerfeld_coefficient_mJ_per_K2_per_mol_of_atoms": 2.32, "density_g_per_cm3": 11.61, "volume_Å3_per_atom": 12.7, "magnetic_order": "ferrimagnetic", "kind_of_order_is_decided_in_this_method": true, "net_moment_μB_per_formula_unit": 1.05, "formation_energy_with_spin_orbit_eV_per_atom": -0.024, "band_gap_with_spin_orbit_eV": 0.0, "states_at_fermi_level_with_spin_orbit_per_eV_per_atom": 0.98, "dimensions_of_bonding": 3, "is_polar": false, "nearest_neighbours_Å": {"Co–Ir": 2.59, "Cr–Cr": 2.59}, "neighbours": {"Cr": "4 Cr at 2.59 Å, 4 Co at 2.64 Å and 4 Ir at 2.64 Å [cuboctahedron]", "Co": "4 Ir at 2.59 Å and 8 Cr at 2.64 Å [cuboctahedron]", "Ir": "4 Co at 2.59 Å and 8 Cr at 2.64 Å [cuboctahedron]"}, "shortest_distances_of_other_pairs_Å": {"Co–Co": 3.66, "Ir–Ir": 3.66}, "lowest_mixture_of_other_formulas": [{"formula": "CrIr", "space_group": "Pmma", "share_of_atoms": 0.5, "formation_energy_eV_per_atom": -0.249, "structure_is_by_analogy": true}, {"formula": "Co", "share_of_atoms": 0.25}, {"formula": "Cr", "share_of_atoms": 0.25}], "energy_above_that_mixture_meV_per_atom": 105}, "notes_on_the_results": {"notes": ["In its magnetic order, a distortion strains the crystal by up to 1.4%, which is averaged out in the structure that is given."]}, "run_times": {"relaxation_and_ground_state": ["The learned potential PET-OMat, first guess at the structure, which DFT may not use (4 atoms): 8 s on 4 vCPUs (Intel Xeon).", "r²SCAN single point, 22 runs: from 4 s (4 atoms, 588 k-points, spin-polarised, light settings) to 28 s (8 atoms, 294 k-points, spin-polarised, light settings) on 4 vCPUs, summing to 4.8 min.", "r²SCAN relaxation (4 atoms, 700 k-points, spin-polarised, 6 steps): 16 s on 4 vCPUs (AMD EPYC).", "r²SCAN relaxation, 8 runs (spin-polarised): from 10 s (4 atoms, 686 k-points, 7 steps) to 56 s (4 atoms, 4,056 k-points, 6 steps) on 16 vCPUs, summing to 3.2 min.", "r²SCAN single point, 4 runs (spin-polarised): from 38 s (4 atoms, 588 k-points, light settings) to 1.9 min (4 atoms, 192 k-points) on 4 vCPUs, summing to 5.0 min.", "r²SCAN single point with band energies (4 atoms, 4,056 k-points, bands at 660 k-points, spin-polarised): 17 s on 16 vCPUs (AMD EPYC).", "r²SCAN single point with density of states (4 atoms, 2,662 k-points, spin-polarised): 11 s on 16 vCPUs (AMD EPYC).", "r²SCAN+SOC single point with density of states (4 atoms, 2,662 k-points): 41 s on 16 vCPUs (AMD EPYC).", "Together these used 1.8 vCPU-hours."]}}